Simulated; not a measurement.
{"formula": "NaIn(SeO4)2", "space_group": "C2/m", "property": "band gap", "method": {"name": "HSE06, without phonons or spin–orbit coupling, but for the values that name the coupling", "program": "dft", "known_error": "In our tests on crystals other than halides to which it gave 4 to 6 eV, HSE06 missed 14 measured band gaps by 0.4 eV on average, nearly always too narrow, and 28 edges of absorption by as much, either way."}, "notes": ["Coordinates of k are in the reciprocal axes of the conventional cell."], "values": {"band_gap_eV": 4.49, "gap_type": "indirect", "valence_top_at": "zone-boundary point k = (1, 0, 0)", "conduction_bottom_at": "Γ", "least_direct_gap_eV": 4.63, "least_direct_gap_at": "Γ", "band_gap_with_spin_orbit_eV": 4.5}, "structure": {"cell": {"a": 8.41, "b": 5.579, "c": 7.279, "beta": 90.88}, "sites": [["Na", "2a", 0, 0, 0], ["In", "2c", 0, 0, 0.5], ["Se", "4i", 0.3617, 0, 0.7318], ["O", "4i", 0.2508, 0, 0.5424], ["O", "4i", 0.2696, 0, 0.9231], ["O", "8j", 0.0218, 0.2588, 0.279]], "relaxed_in": "r²SCAN", "starting_structure": "a calculated one, made by putting other elements into a structure from the Materials Project or the Crystallography Open Database and relaxing it with the learned potential PET-OMat"}, "ground_state": {"method": "r²SCAN", "program": "dft", "energy_above_hull_meV_per_atom": 0, "band_gap_eV": 3.26, "magnetic_order": "none"}, "notes_on_the_results": {"notes": ["The gap with spin–orbit coupling is HSE06's, plus the 0.01 eV that the coupling adds to the gap in r²SCAN on this structure."]}, "run_times": {"this_property": ["HSE06 single point with band energies (12 atoms, 36 k-points, bands at 4 k-points): 10 s on 16 vCPUs (AMD EPYC).", "r²SCAN+SOC single point with band energies (12 atoms, 48 k-points, with a search for the band edges over many further k-points): 8 s on 16 vCPUs (AMD EPYC).", "Together these used 4.8 vCPU-minutes.", "Of these, the runs added for a study of the band edges with spin–orbit coupling (methods run: r²SCAN+SOC) used 2.1 vCPU-minutes.", "A calculation may also rest on runs that weren't added for it."]}}